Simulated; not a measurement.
{"formula": "Be2Si2As3P", "space_group": "C2", "property": "point defect", "of": {"defect": "Li on Be's site"}, "method": {"name": "HSE06 supercell at one k-point, with the atoms held where r²SCAN left them after a search in PBEsol, and corrected for its size", "program": "VASP 6.6.1, with our DFT code for the band gap and the permittivities, and pydefect 0.10.1 for the correction", "known_error": "Only two deep acceptors' levels were checked, which were 0.06 and 0.13 eV deeper than measured."}, "notes": ["Charges from +1 to −1 were calculated, in a supercell of 48 atoms whose images lie 9.9 Å apart. There, at one mean-value k-point, away from Γ, VASP relaxed eight defect structures with PBEsol, and then, with r²SCAN, the best at each charge that the defect held. A relaxation stops, often at its first step in the second functional, once it is predicted to gain under 4 meV more in the first or 8 meV in the second, and that gain is counted. One that runs out of steps may have up to 50 meV left. The size correction (after Kumagai and Oba) uses a static permittivity of 10.3 to 10.7 by axis.", "Only the nearest neighbours are listed, so longer bonds may be left out.", "A shallow level's depth isn't the hybrid's own, since the model takes its mass and permittivity from the study in r²SCAN.", "The remaining notes are on the crystal's structure and ground state.", "The gap in r²SCAN is typically 20 to 30% too narrow, by our tests."], "caution": "Some of these results are doubtful; see the notes after them.", "structure": {"cell": {"a": 11.766, "b": 5.283, "c": 5.275, "beta": 116.52}, "sites": [["Be", "4c", 0.1219, 0, 0.8638], ["Si", "4c", 0.1232, 0.5138, 0.379], ["As", "2a", 0, 0.2419, 0], ["As", "4c", 0.25, 0.2577, 0.7682], ["P", "2b", 0, 0.7697, 0.5]], "relaxed_in": "r²SCAN", "starting_structure": "a calculated one from the Open Quantum Materials Database"}, "values": {"host_band_gap_eV": 1.6, "stable_charges": [0, -1], "transition_levels": [{"charges": "0/-1", "above_valence_band_eV": 0.05, "below_conduction_band_eV": 1.56, "kind": "shallow acceptor"}]}, "ground_state": {"method": "r²SCAN", "program": "our DFT code", "energy_above_hull_meV_per_atom": 4, "magnetic_order": "none"}, "notes_on_the_results": {"notes": ["VASP then ran HSE06 on two of the defect's structures and on the perfect cell, with the atoms held. Those are the states that were stable in r²SCAN or might become so, and the hybrid hasn't tested any other charge. The valence-band top is the perfect cell's highest level, moved by r²SCAN's step from its k-point to the true top, and the gap of 1.6 eV is HSE06's by our DFT code.", "As the Fermi level rises through the gap, the defect's charge goes from 0 to −1. (0/−1) is shallow: no deeper state of its hole was found, and a hydrogen-like model with a calculated band mass of 0.37 free-electron masses binds it by roughly 0.047 eV. No positive state was found to be stable in the gap.", "Counting from the valence-band top, the study from r²SCAN's energies, in the same gap, has (0/−1) shallow, about 0.047 eV from the valence-band top by a hydrogen-like model.", "At a charge of −1, it has 1 P at 2.32 Å and 3 As at 2.37 Å, where Be had 1 P at 2.18 Å and 3 As at 2.25 Å.", "In HSE06 some of the charge is in a band at a charge of 0, so that state is left out.", "These further numbers aren't settled. A state at a charge of 0 isn't counted, since some of the charge is in a band. If it is counted, then by HSE06's own states, at 0 and −1, (0/−1) lies 0.32 eV above the valence-band top. The energy of so spread a hole depends on the cell. At its one k-point, the perfect crystal's highest filled level lies 0.12 eV below the valence-band top, and the hole gains up to 0.15 eV by exchange with itself."]}, "run_times": {"this_property": ["Our DFT code, r²SCAN single point (8 atoms, 60 k-points): 9 s on 4 vCPUs (AMD EPYC).", "Our DFT code, HSE06 single point with band energies, 2 runs (8 atoms, 5×5×5 k-mesh, bands at 1 k-point): 63 to 67 s each on 16 vCPUs (AMD EPYC).", "Our DFT code, r²SCAN single point with band energies (8 atoms, 128 k-points, bands at 4 k-points): 13 s on 4 vCPUs (AMD EPYC).", "Our DFT code, r²SCAN DFPT Γ-point phonons, permittivity and Born charges with their ground state (8 atoms, 147 k-points, 9×9×9 k-mesh for the density and further k-points of its own for the field's response): 96 s on 16 vCPUs (AMD EPYC).", "pydefect, finite-size charge corrections, 8 runs: 2 to 3 s each on 4 vCPUs, summing to 17 s.", "Its runs, timed or not, include those on the perfect crystal, and the semilocal search for the defect's structures."]}}